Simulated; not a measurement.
{"formula": "LaYPd", "space_group": "P2_1/c", "property": "optical response and colour of a metal", "method": {"name": "r²SCAN", "program": "dft", "known_error": "In our tests on 21 metals, its reflectance near 633 nm missed the measured one by 4 percentage points in the median, but by 19 to 28 in copper, TiN and AuAl₂, and in an earlier test by 38 in VN."}, "notes": ["The spectrum is that of independent particles, without local fields or spin–orbit coupling. The free electrons' damping isn't calculated, but taken as 0.1 eV. The transitions between bands are smeared by 0.1 eV, and their lifetimes, which would smooth peaks and dips, are left out.", "A reflectance is a flat surface's at normal incidence, and the colour is that of its mirror reflection in daylight. They and ε are means over polarisations. The film is free-standing and has that mean ε, and the sunlight is AM1.5G. The sphere is far smaller than the wavelength, and a value for a range is a mean over photon energy.", "r²SCAN misplaces the f levels of La, so the transitions from or to them are unreliable.", "The lowest plasmon is taken as the first energy at which ε₁ rises through zero with an ε₂ under 2, or under 5 if that zero is sharp. The strongest peak of energy loss can lie far higher. Over 8 eV ε₁ often grazes zero, so the plasmon can be many eV wide, and another zero could have counted. Its energy hasn't been tested against measurement."], "structure": {"cell": {"a": 7.382, "b": 6.556, "c": 7.431, "beta": 107.71}, "sites": [["La", "4e", 0.1327, 0.1337, 0.3586], ["Y", "4e", 0.4254, 0.6666, 0.3016], ["Pd", "4e", 0.1846, 0.5846, 0.521]], "relaxed_in": "r²SCAN", "starting_structure": "a calculated one from the Alexandria database"}, "values": {"unscreened_plasma_energy_of_free_electrons_eV": 1.94, "least_unscreened_plasma_energy_over_polarisations_eV": 1.65, "polarisation_of_plasmon_and_onset": "in the direction in which the crystal conducts best", "lowest_plasmon_eV": 10.8, "interband_onset_eV": null, "reflectance_percent": {"450 nm": 50, "550 nm": 56, "633 nm": 62, "650 nm": 62}, "permittivity_at_633_nm": {"ε1": -8.2, "ε2": 16}, "interband_ε2": {"0.5 eV": 78, "0.75 eV": 51, "1 eV": 39, "1.25 eV": 35, "1.5 eV": 27, "2 eV": 15, "3 eV": 7.7, "5 eV": 5.9}, "plasmonic_quality_−ε1/ε2_at_633_nm": 0.51, "colour_CIELAB": {"L*": 80, "a*": 3, "b*": 7, "C*": 8}, "sunlight_absorbed_by_an_opaque_piece_percent": 39, "daylight_through_a_10_nm_film_percent": 33, "width_of_hyperbolic_range_eV": 0.0, "absorption_of_a_small_sphere_in_water_um2_per_um3": {"400 to 700 nm": 24, "700 to 1350 nm": 4.8}, "mean_interband_ε2_from_800_to_2500_nm": 43}, "ground_state": {"method": "r²SCAN", "program": "dft", "energy_above_hull_meV_per_atom": 44, "magnetic_order": "none"}, "notes_on_the_results": {"notes": ["The free electrons' plasma energy is 1.94 eV (2.3 nearly perpendicular to the bc plane, 1.8 at 8° from c and 1.6 along b). The plasmon is given for light polarised in the direction in which the crystal conducts best. With the transitions between bands, the lowest plasmon lies at 10.80 eV, where that polarisation's ε₁ rises through zero and ε₂, with the free electrons' part, is 0.78.", "For light polarised in the direction in which the crystal conducts best, the ε₂ of the transitions between bands is already over 1 at 0.3 eV, the lowest energy that is looked at, so no onset is given. A clear window, in which it stays under 1 just above the plasmon, is looked for only where the plasmon lies under 5 eV.", "At 633 nm, depending on the polarisation, the reflectance runs from 59 to 64%, a contrast of 5 points.", "The absorption of a small sphere of it in water has no strong, clear peak between 0.5 and 5 eV, but rises to 87 μm² per μm³ by 5 eV. The sphere's plasmon needs ε₁ near −3.5 and a small ε₂.", "From 0.3 eV, the lowest energy that is looked at, to 1.28 eV, ε₁ is negative for one polarisation and positive for another, and that is the widest of several such stretches. But to count as hyperbolic it has to be larger in size than ε₂ in both, and no such range is 0.05 eV wide. Within that stretch it comes nearest at 1.16 eV, where ε is −9.6 + 37i along b and 4.0 + 37i at 8° from c."]}, "run_times": {"this_property": ["r²SCAN single point with independent-particle optics (12 atoms, 200 k-points, 100-point k-mesh for the optics, 263 bands, k·p interpolation between the k-points): 89 s on 16 vCPUs (AMD EPYC)."]}}